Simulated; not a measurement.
{"material": "amorphous SiO₂/largely crystalline HfO₂ with an oxide layer of 75% Sr and 25% Sn", "family": "dipole layers between amorphous silica and largely crystalline hafnia", "design": {"dopant": "Sr", "codopant": "Sn", "share": 25}, "added_cations_1e14_per_cm2": {"Sn": 1.81, "Sr": 5.44}, "method": "Learned potentials made this structure. NEP89 quenched the two films, and PET-MAD relaxed them, and then, with every mass set to 25 u, melted the middle of the stack at 5000 K, held it at 3200 K for 4.5 ps, cooled it to 1400 K in 9 ps and then to 100 K, and relaxed it. r²SCAN at 500 eV (PAW, Γ point, dipole correction) then relaxed it for up to 12 steps, towards 0.12 eV/Å. Atoms tagged 0 stayed where the potentials put them, and those tagged 2 moved as one body. The undoped stacks' and crystalline oxides' values were calculated beforehand in the DFT code, with the same PAW files. A threshold shift is the vacuum step of a blank, which is the same stack with a layer of HfO₂, less this stack's.", "check_against_measurements": "This method missed its check: for six elements, differences between mean shifts were 0.32 V off, where 0.25 was allowed and predicting no change gives 0.44. That supports a large change's direction, and not its size. The other quantities are unchecked. No measured shift was compared for Sn. Measured with Sr alone, in other stacks: the most negative of five caps of unknown dose (Kirsch et al., Applied Physics Letters, 2008), whose shifts were 0.25 to 0.6 V in size (Sivasubramani et al., VLSI Symposium 2007).", "limits": "There is no silicon channel, gate metal or fixed charge, and the layer was put at the interface by hand. The potentials have no explicit long-range electrostatics. PET-MAD's energies favour large dipoles more than r²SCAN's do, so it probably exaggerates differences between layers. The slab's free faces can set its gap. The melt's height is fixed by an assumed volume for each oxide, which the added thickness mostly repeats.", "note": "This is one small glass. Its step scatters from glass to glass by 0.6 to 1.2 V, depending on the layer, so only the mean of many is a prediction. A state's shares are as the DFT code divides it among the atoms, and another division would give other shares.", "zero_of_the_shifts": "The blank only adds HfO₂ to HfO₂, which should shift nothing, yet its vacuum step lies 0.26 ± 0.05 V from that of the stack with no layer, for an unknown cause. So the zero of these shifts is unsure by about that much, and those from the blank were mostly more negative than the measured ones.", "threshold_shift_of_all_cells_V": {"mean": -0.89, "standard_error": 0.088, "cells": 121, "mean_from_the_stack_with_no_layer": -0.623}, "r2SCAN": {"vacuum_step_hafnia_less_silica_eV": -0.728, "slab_gap_eV": 3.783, "highest_filled_state_shares": {"Si": 0.0, "O": 0.95, "Hf": 0.03, "Sr": 0.0, "Sn": 0.01}, "lowest_empty_state_shares": {"Si": 0.03, "O": 0.57, "Hf": 0.16, "Sr": 0.04, "Sn": 0.2}, "threshold_shift_V": -0.539, "largest_force_left_eV_per_angstrom": 0.107, "dopants": {"Sn": {"effective_coordination_number": 4.79, "oxygen_bond_angstrom": 2.013, "share_of_its_oxygens_on_Si": 0.3, "share_of_its_oxygens_on_Hf": 0.7}, "Sr": {"effective_coordination_number": 4.92, "oxygen_bond_angstrom": 2.494, "share_of_its_oxygens_on_Si": 0.35, "share_of_its_oxygens_on_Hf": 0.65}}, "Si_O_Si_bridges": 44, "oxygens_on_one_Si": 8, "O_O_bonds": 0}, "structure_from_the_learned_potentials": {"cell_angstrom": [10.5, 10.5, 29.0], "elements": "Si O Si O O O O O O Si O O Si O O O Si O O O Si O O O Si O O O O O Si O Si Si Si Si Si Si O O O O O Si Si O O O Si O O Si O Si Si O O Si O Si O O O O Si O O O O O Si O O O O Hf O O O O Hf O O Hf O Hf Hf O O O O O Hf O Hf O Hf O Hf Hf Hf O Hf O Hf O Hf O Hf O O Hf O O Hf O Hf O O O O O O Hf Hf Hf Hf O O O O Hf O O O O O O O O O Hf O O O O O Sr Sr Sr Sr O O O Sn Sn O Sr O O Sr O", "tags": "110101100111101110000000111110101111000111001001001010011001101110010001122221121222121211112112111212122211222112112211121112211222222211112212111111111111111111", "positions_angstrom": [[8.56, 3.553, 11.377], [7.626, 0.628, 14.881], [9.562, 9.841, 6.383], [9.33, 6.896, 12.832], [8.583, 8.67, 5.775], [10.062, 3.092, 11.821], [0.609, 0.118, 14.091], [3.155, 3.699, 7.938], [9.185, 4.072, 5.678], [3.479, 4.414, 11.203], [1.498, 1.492, 11.912], [10.406, 9.823, 11.763], [7.624, 8.53, 9.547], [2.905, 9.26, 7.671], [3.278, 8.626, 10.141], [5.479, 2.856, 9.698], [2.696, 9.779, 9.171], [1.441, 1.63, 7.374], [7.373, 2.01, 5.858], [2.531, 6.176, 7.388], [7.741, 3.559, 6.309], [5.068, 5.57, 7.668], [2.299, 7.861, 5.447], [6.284, 1.317, 8.129], [1.146, 0.08, 12.61], [1.139, 2.938, 9.642], [8.992, 9.396, 9.6], [3.45, 0.731, 9.3], [5.063, 0.757, 11.281], [8.574, 0.166, 7.4], [5.772, 9.843, 11.545], [7.752, 3.458, 7.965], [3.242, 8.366, 11.754], [6.927, 2.553, 9.03], [4.378, 1.733, 10.196], [6.194, 0.213, 14.322], [7.122, 0.737, 6.873], [2.515, 6.272, 5.77], [0.587, 4.054, 7.393], [2.417, 9.593, 12.418], [3.41, 2.802, 10.888], [3.505, 5.35, 9.852], [2.121, 0.061, 5.47], [1.067, 1.28, 5.805], [9.108, 6.635, 11.272], [4.037, 5.784, 5.293], [10.129, 0.573, 5.47], [1.105, 9.794, 9.513], [3.575, 5.255, 8.222], [0.416, 9.106, 6.895], [4.807, 4.633, 12.097], [7.108, 8.424, 6.474], [8.871, 5.08, 10.843], [5.492, 5.781, 6.107], [1.964, 9.177, 6.344], [6.44, 9.468, 10.127], [4.836, 8.628, 12.098], [1.657, 3.068, 8.11], [7.347, 8.009, 8.033], [1.091, 2.924, 11.271], [7.753, 7.351, 10.655], [6.373, 9.893, 6.314], [2.916, 6.948, 12.362], [1.897, 4.314, 11.819], [10.401, 9.073, 10.308], [0.985, 2.749, 5.096], [1.237, 5.369, 5.222], [8.025, 2.508, 10.218], [6.233, 7.219, 5.841], [6.572, 4.59, 5.781], [0.334, 4.105, 5.793], [7.59, 2.948, 17.824], [7.799, 5.836, 18.149], [2.397, 8.275, 22.084], [0.634, 3.341, 23.899], [4.146, 7.161, 22.371], [5.892, 5.754, 21.885], [0.67, 1.971, 20.189], [4.058, 2.06, 20.205], [7.65, 0.534, 23.836], [5.753, 9.757, 19.946], [4.142, 3.345, 23.897], [0.641, 0.532, 23.842], [4.14, 1.91, 22.372], [10.277, 2.663, 17.174], [0.646, 7.158, 22.377], [9.562, 9.631, 19.919], [7.638, 3.344, 23.895], [10.1, 4.489, 19.022], [6.756, 4.535, 14.932], [5.071, 3.431, 17.235], [4.178, 4.036, 14.548], [9.389, 4.494, 23.472], [7.463, 3.491, 12.536], [5.915, 6.339, 19.428], [2.385, 0.498, 21.887], [9.404, 2.511, 19.052], [9.909, 5.919, 16.228], [4.949, 7.963, 16.595], [2.388, 4.493, 23.472], [2.402, 0.84, 19.634], [5.89, 3.026, 22.077], [6.722, 4.538, 16.871], [4.139, 5.785, 23.838], [0.636, 1.908, 22.37], [4.153, 8.593, 23.899], [8.659, 7.337, 16.78], [0.73, 7.016, 20.235], [5.891, 4.495, 23.466], [7.646, 8.594, 23.897], [5.897, 8.278, 22.076], [3.627, 4.856, 16.214], [4.077, 6.938, 20.205], [9.389, 5.754, 21.891], [2.515, 8.12, 19.451], [9.36, 7.982, 18.668], [9.399, 9.746, 23.468], [9.4, 8.276, 22.084], [5.509, 4.448, 19.64], [2.397, 1.194, 17.816], [9.412, 0.519, 18.556], [0.651, 8.591, 23.904], [5.919, 8.322, 18.483], [5.907, 2.579, 19.108], [9.404, 6.204, 19.727], [7.642, 1.91, 22.366], [5.899, 9.743, 23.467], [7.618, 6.861, 20.382], [3.708, 9.659, 20.002], [5.894, 0.501, 21.885], [7.637, 5.786, 23.844], [7.646, 7.161, 22.371], [4.143, 0.534, 23.84], [2.387, 3.022, 22.087], [9.395, 0.501, 21.881], [2.383, 5.75, 21.889], [5.199, 5.978, 17.458], [5.788, 0.628, 18.602], [3.929, 6.719, 15.382], [7.669, 9.583, 20.302], [0.64, 5.783, 23.849], [2.398, 9.743, 23.472], [7.662, 2.22, 20.219], [9.388, 3.028, 22.079], [9.327, 9.04, 16.127], [2.274, 5.021, 17.865], [3.17, 8.196, 17.642], [1.09, 5.923, 13.599], [8.993, 9.332, 13.77], [0.652, 0.428, 16.461], [5.397, 6.583, 13.491], [1.746, 4.492, 15.401], [6.888, 7.353, 15.87], [1.134, 9.639, 19.612], [0.557, 4.468, 16.998], [5.765, 3.371, 13.588], [5.287, 1.486, 13.92], [7.535, 0.079, 17.072], [5.443, 9.634, 15.334], [10.384, 7.438, 10.507], [2.97, 4.375, 19.971], [6.716, 9.979, 12.859]]}, "structure_after_r2SCAN": {"cell_angstrom": [10.5, 10.5, 29.0], "elements": "Si O Si O O O O O O Si O O Si O O O Si O O O Si O O O Si O O O O O Si O Si Si Si Si Si Si O O O O O Si Si O O O Si O O Si O Si Si O O Si O Si O O O O Si O O O O O Si O O O O Hf O O O O Hf O O Hf O Hf Hf O O O O O Hf O Hf O Hf O Hf Hf Hf O Hf O Hf O Hf O Hf O O Hf O O Hf O Hf O O O O O O Hf Hf Hf Hf O O O O Hf O O O O O O O O O Hf O O O O O Sr Sr Sr Sr O O O Sn Sn O Sr O O Sr O", "tags": "110101100111101110000000111110101111000111001001001010011001101110010001122221121222121211112112111212122211222112112211121112211222222211112212111111111111111111", "positions_angstrom": [[8.607, 3.596, 11.376], [7.763, 1.127, 14.628], [9.562, 9.841, 6.383], [9.303, 7.005, 12.837], [8.583, 8.67, 5.775], [10.091, 3.066, 11.801], [0.721, 0.225, 14.116], [3.155, 3.699, 7.938], [9.185, 4.072, 5.678], [3.512, 4.479, 11.207], [1.578, 1.537, 11.911], [10.464, 9.878, 11.792], [7.673, 8.548, 9.536], [2.905, 9.26, 7.671], [3.4, 8.724, 10.131], [5.473, 2.914, 9.64], [2.734, 9.827, 9.161], [1.441, 1.63, 7.374], [7.373, 2.01, 5.858], [2.531, 6.176, 7.388], [7.741, 3.559, 6.309], [5.068, 5.57, 7.668], [2.299, 7.861, 5.447], [6.284, 1.317, 8.129], [1.22, 0.137, 12.622], [1.145, 2.952, 9.64], [9.058, 9.39, 9.59], [3.437, 0.805, 9.259], [5.068, 0.82, 11.22], [8.574, 0.166, 7.4], [5.841, 9.958, 11.523], [7.752, 3.458, 7.965], [3.346, 8.448, 11.737], [6.928, 2.567, 9.033], [4.373, 1.804, 10.156], [6.33, 0.566, 14.221], [7.122, 0.737, 6.873], [2.515, 6.272, 5.77], [0.587, 4.054, 7.393], [2.477, 9.631, 12.418], [3.422, 2.873, 10.862], [3.5, 5.395, 9.84], [2.121, 0.061, 5.47], [1.067, 1.28, 5.805], [9.138, 6.682, 11.286], [4.037, 5.784, 5.293], [10.129, 0.573, 5.47], [1.158, 9.807, 9.542], [3.575, 5.255, 8.222], [0.416, 9.106, 6.895], [4.848, 4.712, 12.072], [7.108, 8.424, 6.474], [8.987, 5.116, 10.86], [5.492, 5.781, 6.107], [1.964, 9.177, 6.344], [6.532, 9.525, 10.136], [4.925, 8.75, 12.117], [1.657, 3.068, 8.11], [7.347, 8.009, 8.033], [1.134, 2.958, 11.268], [7.789, 7.342, 10.607], [6.373, 9.893, 6.314], [3.033, 7.016, 12.314], [1.92, 4.361, 11.817], [10.452, 9.102, 10.345], [0.985, 2.749, 5.096], [1.237, 5.369, 5.222], [8.018, 2.547, 10.231], [6.233, 7.219, 5.841], [6.572, 4.59, 5.781], [0.334, 4.105, 5.793], [7.815, 3.701, 17.818], [8.003, 6.466, 18.268], [2.666, 9.008, 22.114], [0.903, 4.074, 23.929], [4.415, 7.894, 22.4], [6.161, 6.487, 21.915], [0.927, 2.695, 20.198], [4.295, 2.769, 20.207], [7.919, 1.267, 23.866], [6.03, 10.419, 19.908], [4.411, 4.078, 23.927], [0.91, 1.265, 23.871], [4.409, 2.643, 22.402], [10.453, 3.307, 17.167], [0.915, 7.891, 22.407], [9.785, 10.345, 19.948], [7.907, 4.077, 23.925], [10.35, 5.173, 19.046], [6.925, 4.89, 14.879], [5.317, 4.1, 17.254], [4.352, 4.515, 14.59], [9.658, 5.227, 23.502], [7.513, 3.613, 12.528], [6.176, 6.974, 19.514], [2.654, 1.23, 21.917], [9.646, 3.2, 19.085], [10.121, 6.65, 16.337], [5.136, 8.464, 16.648], [2.657, 5.226, 23.502], [2.653, 1.543, 19.643], [6.159, 3.758, 22.107], [6.935, 5.28, 16.806], [4.408, 6.518, 23.868], [0.905, 2.64, 22.4], [4.422, 9.326, 23.929], [8.789, 7.981, 16.933], [1.019, 7.692, 20.266], [6.16, 5.228, 23.496], [7.915, 9.327, 23.926], [6.166, 9.01, 22.105], [3.793, 5.366, 16.268], [4.348, 7.682, 20.244], [9.658, 6.487, 21.921], [2.764, 8.828, 19.506], [9.616, 8.663, 18.759], [9.668, 10.479, 23.498], [9.669, 9.008, 22.113], [5.657, 5.117, 19.742], [2.593, 1.813, 17.805], [9.612, 1.212, 18.57], [0.92, 9.323, 23.934], [6.205, 8.955, 18.478], [6.148, 3.313, 19.128], [9.671, 6.888, 19.796], [7.91, 2.643, 22.396], [6.168, 10.476, 23.497], [7.885, 7.567, 20.428], [3.974, 10.378, 19.996], [6.163, 1.234, 21.915], [7.906, 6.519, 23.874], [7.915, 7.894, 22.401], [4.412, 1.267, 23.87], [2.656, 3.755, 22.117], [9.664, 1.233, 21.91], [2.652, 6.482, 21.919], [5.359, 6.576, 17.578], [6.104, 1.335, 18.631], [4.152, 7.188, 15.427], [7.915, 10.269, 20.414], [0.909, 6.516, 23.879], [2.667, 10.476, 23.502], [7.923, 2.984, 20.236], [9.657, 3.761, 22.108], [9.27, 9.722, 16.218], [2.461, 5.601, 17.869], [3.389, 8.817, 17.672], [1.114, 6.11, 13.47], [9.036, 9.579, 13.842], [0.869, 1.009, 16.44], [5.48, 6.743, 13.505], [1.894, 5.028, 15.431], [7.092, 7.542, 15.938], [1.373, 10.339, 19.663], [0.718, 5.123, 17.028], [5.864, 3.648, 13.648], [5.309, 1.771, 13.868], [7.775, 1.092, 16.927], [5.722, 10.021, 15.343], [10.446, 7.472, 10.559], [3.162, 5.09, 20.012], [6.781, 10.204, 12.818]]}, "run_times": ["melt and quench of 2 cells with the learned potential PET-MAD, 64 runs (162 atoms): 2,131 to 4,715 s each on 4 vCPUs (AMD EPYC, Intel Xeon).", "r²SCAN relaxation, 127 runs (162 atoms): 116 to 2,075 s each on 16 vCPUs (AMD EPYC, Intel Xeon).", "HSE06 single point, 3 runs (162 atoms): 518 to 958 s each on 16 vCPUs (AMD EPYC)."]}